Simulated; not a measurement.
{"formula": "ErAgSe2", "space_group": "P2_12_12_1", "property": "band gap under pressure", "method": {"name": "r²SCAN, from cells of slightly less and more volume with the shape and atoms relaxed, at 0 K", "program": "our DFT code", "known_error": "In our tests of r²SCAN on nine mostly stiff crystals without moments, the gap's dE/d ln V was on average 1.0 eV from the measured one and its dE/dP 7 meV per GPa, though a soft crystal's error per GPa can be many times that; none of those tests used our PAW files with 4f in the core."}, "notes": ["With 4f held in the core, the band edges are those of the other electrons, and the real crystal may have a 4f level between them.", "The remaining notes are on the crystal's structure and ground state.", "A real form can lie above another if it is made at high pressure or temperature. DFT can also misrank two forms, as r²SCAN puts rutile above anatase, and hcp Co above bcc.", "Er is calculated as trivalent, with its 4f electrons held in the core, so their moment and levels are left out. Its PAW file is pslibrary's, regenerated with an added f projector that was set by agreement with VASP.", "r²SCAN puts Cu's and Ag's filled d levels too high, so such a compound's gap is typically 0.6 to 1.1 eV too narrow, and can close."], "values": {"gap_slope_with_pressure_meV_per_GPa": -48.4, "gap_slope_with_log_volume_eV": 2.84, "least_direct_gap_slope_with_log_volume_eV": 2.84, "hydrostatic_bulk_modulus_GPa": 58.7}, "structure": {"cell": {"a": 4.189, "b": 6.805, "c": 13.664}, "sites": [["Ag", "4a", -0.0088, 0.2073, 0.1248], ["Er", "4a", 0.227, 0.2081, 0.3718], ["Se", "4a", 0.2323, 0.4868, 0.5269], ["Se", "4a", 0.227, 0.087, 0.726]], "relaxed_in": "r²SCAN", "starting_structure": "a measured one from the Crystallography Open Database"}, "ground_state": {"method": "r²SCAN", "program": "our DFT code", "energy_above_hull_meV_per_atom": 6, "band_gap_eV": 1.59, "magnetic_order_without_4f_moments": "none"}, "notes_on_the_results": {"notes": ["With 2% less and more volume (steps of 0.02 in ln V), and the shape and atoms relaxed, the pressure changes by +1.22 and −1.13 GPa, which is a bulk modulus of 58.7 GPa. Each 1% of volume changes a by 0.42%, b by 0.38% and c by 0.20%.", "The r²SCAN gap changes by −58 meV when squeezed and by +56 meV when stretched, so dE/d ln V is 2.84 eV and dE/dP is −48.4 meV per GPa.", "The gap stays direct, so the least direct gap has nearly the same slope.", "The remaining notes are on the crystal's structure and ground state.", "The crystal lies 6 meV per atom above another structure of this formula, one built by analogy with a form of ErAgTe₂, in space group P-42_1m."]}, "run_times": {"this_property": ["Our DFT code, r²SCAN relaxation in a fixed cell, 6 runs (16 atoms, 96 k-points): from 36 s to 2.2 min (both of those: 5 steps) on 16 vCPUs, summing to 5.6 min.", "Our DFT code, r²SCAN single point with band energies, 3 runs (16 atoms, 24 k-points, bands at 39 k-points): 12 to 29 s each on 16 vCPUs, summing to 54 s.", "Together these used 1.7 vCPU-hours."]}}